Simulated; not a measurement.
{"formula": "CeMgSn2", "space_group": "I-42m", "property": "electric field gradients and quadrupole couplings", "method": {"name": "r²SCAN", "program": "dft", "known_error": "In our tests on 74 crystals, none a known magnet or with a U, 83 quadrupole couplings lay typically 10% from the measured ones, but small ones can be far off, and in four salts with nearly degenerate d orbitals Fe's Mössbauer splittings were mostly 1.6 to 3 times too large."}, "notes": ["The gradients are for atoms at rest. Vzz is the tensor's principal value of largest size. A coupling is the size of eQVzz/h, for the isotope's tabulated quadrupole moment Q (Stone, IAEA, INDC(NDS)-0833, 2021). A site's number counts its element's sites in the structure's order.", "Spin–orbit coupling is left out, which can move the gradients at and beside Ce and Sn. In our tests it moved some heavy elements' by next to nothing, and Bi's in Bi₂Se₃ by over half.", "The gradients are those of the magnetic state, whose order, uneven filling of the orbitals or slight distortion can give a site a gradient or an asymmetry that the structure's symmetry forbids. Where it makes a site's atoms differ, the largest is given. An NQR line leaves out the hyperfine field of that order, which would split it.", "The remaining notes are on the crystal's structure and ground state.", "r²SCAN leaves the 4f electron of trivalent Ce at the Fermi level, which can make an insulator a metal. A partly filled 4f shell has several states in r²SCAN, and a calculation can end in one that is up to 0.1 eV per atom above the lowest.", "r²SCAN can give a metal moments that are too large, or that the real one lacks, and can choose the wrong order."], "caution": "Some of these results are doubtful; see the notes after them.", "values": {"sites": {"Ce1": {"Vzz_1e21_V_per_m2": null}, "Ce2": {"Vzz_1e21_V_per_m2": null}, "Mg": {"Vzz_1e21_V_per_m2": 0.86, "asymmetry": 0.13, "Vzz_axis": "at 74° to its shortest bond (to Sn)", "isotope": "25Mg", "quadrupole_coupling_size_MHz": 4.15, "highest_NQR_line_MHz": 1.24}, "Sn1": {"Vzz_1e21_V_per_m2": 23.7, "asymmetry": 0.98}, "Sn2": {"Vzz_1e21_V_per_m2": -7.95, "asymmetry": 0.53}}}, "structure": {"cell": {"a": 8.307, "c": 12.385}, "sites": [["Ce", "4d", 0, 0.5, 0.25], ["Ce", "4e", 0, 0, 0.1581], ["Mg", "8i", 0.1671, 0.1671, 0.3954], ["Sn", "8f", 0.3228, 0, 0], ["Sn", "8i", 0.1924, 0.1924, 0.6555]], "relaxed_in": "r²SCAN", "starting_structure": "a calculated one from the Open Quantum Materials Database"}, "ground_state": {"method": "r²SCAN", "program": "dft", "energy_above_hull_meV_per_atom": 8, "magnetic_order": "ferromagnetic", "kind_of_order_is_decided_in_this_method": false}, "notes_on_the_results": {"notes": ["In 10²¹ V/m², Vzz comes out as +1.72 (asymmetry 0.00) at Ce1 and −3.36 (asymmetry 0.73) at Ce2. That isn't given as a value, since the f shell may be partly filled, and this calculation can't be relied on for which of its orbitals are filled.", "Among the atoms of Mg, Vzz lies along 4 different directions.", "At Sn1 and Sn2, a coarser mesh of k-points may change the gradient by up to a quarter, or by 0.04 × 10²¹ V/m² where it is small.", "Where the asymmetry is near 1, Vzz's sign and axis say little.", "The remaining notes are on the crystal's structure and ground state.", "The magnetic order is undecided, since the states that were compared may fill their orbitals differently.", "Spin–orbit coupling takes the ground state's density of states at the Fermi level from 0.23 to 0.93 per eV per atom. So large a change may come from a sharp peak, and is then unreliable."]}, "run_times": {"this_property": ["r²SCAN single point with electric field gradients, 2 runs (16 atoms, spin-polarised): 3.4 min (200 k-points) and 6.5 min (432 k-points) on 16 vCPUs (AMD EPYC)."]}}